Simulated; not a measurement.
{"formula": "Sc5Si3", "space_group": "P6_3/mcm", "property": "relaxed structure and ground state", "method": {"name": "SCAN", "program": "VASP 6.6.1", "in_general": "The crystal is relaxed with density functional theory in VASP, a plane-wave PAW code, using SCAN, a meta-GGA functional, with spin. DFT starts from a learned potential's guess (PET-MAD or PET-OMat) where that lies near the starting structure, and from the starting structure too where the guess goes far. A few collinear magnetic orders are tried wherever a moment survives, and the relaxation keeps the starting symmetry unless such an order lowers it. All this is at 0 K, for perfectly ordered crystals, without zero-point energy, spin–orbit coupling, a Hubbard U or long-range dispersion forces. VASP gives the energies, forces and stresses, and our own optimiser moves the atoms and the cell, with the stress corrected for the finite cutoff."}, "structure": {"cell": {"a": 7.873, "c": 5.818}, "sites": [["Sc", "4d", "1/3", "2/3", 0], ["Sc", "6g", 0.242, 0, 0.25], ["Si", "6g", 0.6052, 0, 0.25]], "relaxed_in": "SCAN", "starting_structure": "a calculated one from the Materials Project", "before_relaxation": {"space_group": "P6_3/mcm", "cell": {"a": 7.895, "c": 5.845}, "sites": [["Sc", "4d", "1/3", "2/3", 0], ["Sc", "6g", 0.2415, 0, 0.25], ["Si", "6g", 0.6053, 0, 0.25]]}}, "values": {"volume_Å3_per_atom": 19.52, "density_g_per_cm3": 3.29, "formation_energy_eV_per_atom": -0.801, "band_gap_eV": 0.0, "magnetic_order": "none"}, "notes_on_the_results": {"notes": ["Relaxed Sc₅Si₃: space group P6_3/mcm, 16 atoms in the primitive cell, 19.52 Å³ per atom, 3.29 g/cm³", "Neighbours: Sc1 has 6 Si at 2.82 Å and 8 Sc (2 at 2.91 and 6 at 3.38 Å). Sc2 has 5 Si (2 at 2.71, 1 at 2.86 and 2 at 3.15 Å) and 10 Sc (2 at 3.30, 4 at 3.38 and 4 at 3.48 Å). Si has 9 Sc at 2.71 to 3.15 Å. The shortest Si–Si distance is 3.35 Å.", "Formation energy: −0.801 eV per atom, from hcp Sc (space group P6_3/mmc, ferromagnetic in SCAN, unlike the real metal) and Si (space group Fd-3m).", "Magnetism: no moments. No lower state came from starting with parallel spins.", "Band gap (SCAN): none, so it is a metal. The density of states at the Fermi level, averaged over about 0.1 eV, is 0.60 per eV per atom."]}, "run_times": {"this_calculation": ["VASP, SCAN single point, 4 runs (16 atoms): from 4.7 min (96 k-points, light settings) to 12 min (96 k-points, spin-polarised, light settings) on 4 vCPUs (AMD EPYC), summing to 32 min.", "The learned potential PET-OMat, finite-difference Hessian to precondition DFT's relaxation (16 atoms): 9 s on 4 vCPUs (Intel Xeon).", "VASP, SCAN relaxation (16 atoms, 80 k-points, 3 steps): 3.1 min on 16 vCPUs (Intel Xeon).", "VASP, SCAN single point with band energies (16 atoms, 175 k-points, bands at 64 k-points): 12 min on 16 vCPUs (AMD EPYC).", "Together these used 6.3 vCPU-hours."]}}